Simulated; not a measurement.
{"formula": "Hf2ON2", "space_group": "P1", "property": "point defect", "of": {"defect": "Hf vacancy", "site": ["Hf", "1a", 0.5329, 0.755, 0.7152]}, "method": {"name": "HSE06 supercell at one k-point, with the atoms held where r²SCAN left them after a search in PBEsol, and corrected for its size", "program": "VASP 6.6.1, with our DFT code for the band gap and the permittivities, and pydefect 0.10.1 for the correction"}, "notes": ["Charges from +4 to −4 were calculated, in a supercell of 80 atoms whose images lie 10.0 Å apart. There, at one mean-value k-point, away from Γ, VASP relaxed 68 defect structures with PBEsol, and then, with r²SCAN, the best at each charge that the defect held. A relaxation stops, often at its first step in the second functional, once it is predicted to gain under 4 meV more in the first or 8 meV in the second, and that gain is counted. One that runs out of steps may have up to 50 meV left. The size correction (after Kumagai and Oba) uses a static permittivity of 23 to 25 by axis. Of three sites it is on the one that is lowest at a charge of −4, by 0.36 and 1.32 eV in PBEsol. Its other charges were started only there, and on another site its levels may differ. Of the 16 sites that Hf has, only three were calculated.", "At a charge of −2 or above, the vacancy's holes can bond the anions around it in many ways. So further starting structures brought those anions together, or moved one towards the empty site. The most promising new structures, if any, were also relaxed in r²SCAN, and count where it finds them clearly lower. A still lower one isn't ruled out.", "Only the nearest neighbours are listed, so longer bonds may be left out.", "The remaining notes are on the crystal's structure and ground state.", "The gap in r²SCAN is typically 20 to 30% too narrow, by our tests."], "caution": "Some of these results are doubtful; see the notes after them.", "values": {"host_band_gap_eV": 3.17, "stable_charges": null, "transition_levels": [{"charges": "+4/+2", "above_valence_band_eV": null, "below_conduction_band_eV": null}, {"charges": "+2/-4", "above_valence_band_eV": null, "below_conduction_band_eV": null}]}, "structure": {"cell": {"a": 8.689, "b": 8.705, "c": 8.704, "alpha": 109.6, "beta": 109.45, "gamma": 109.24}, "sites": [["Hf", "1a", 0, 0, 0], ["Hf", "1a", 0.0036, 0.509, 0.5024], ["Hf", "1a", 0.0485, 0.2622, 0.7332], ["Hf", "1a", 0.2193, 0.4714, 0.1884], ["Hf", "1a", 0.2426, 0.21, 0.4716], ["Hf", "1a", 0.2614, 0.7278, 0.9696], ["Hf", "1a", 0.2842, 0.9717, 0.7633], ["Hf", "1a", 0.4716, 0.1842, 0.2251], ["Hf", "1a", 0.4976, 0.427, 0.9391], ["Hf", "1a", 0.5028, 0.9376, 0.4332], ["Hf", "1a", 0.5329, 0.755, 0.7152], ["Hf", "1a", 0.7135, 0.4679, 0.6879], ["Hf", "1a", 0.7543, 0.712, 0.4826], ["Hf", "1a", 0.7638, 0.2411, 0.983], ["Hf", "1a", 0.7929, 0.9817, 0.2628], ["Hf", "1a", 0.966, 0.6921, 0.2267], ["O", "1a", 0.2181, 0.737, 0.2147], ["O", "1a", 0.2675, 0.2728, 0.2509], ["O", "1a", 0.4764, 0.4942, 0.7071], ["O", "1a", 0.5198, 0.995, 0.7045], ["O", "1a", 0.7063, 0.6915, 0.2039], ["O", "1a", 0.7351, 0.9845, 0.0087], ["O", "1a", 0.7841, 0.9939, 0.5165], ["O", "1a", 0.9798, 0.4867, 0.7519], ["N", "1a", 0.0088, 0.2545, 0.4631], ["N", "1a", 0.023, 0.7732, 0.5079], ["N", "1a", 0.0232, 0.9498, 0.2317], ["N", "1a", 0.2067, 0.9504, 0.9643], ["N", "1a", 0.2442, 0.1803, 0.7019], ["N", "1a", 0.2885, 0.71, 0.7361], ["N", "1a", 0.2988, 0.4987, 0.9874], ["N", "1a", 0.4777, 0.6789, 0.4401], ["N", "1a", 0.4879, 0.1847, 0.4888], ["N", "1a", 0.5248, 0.9567, 0.2013], ["N", "1a", 0.5279, 0.2348, 0.0209], ["N", "1a", 0.7202, 0.4496, 0.4306], ["N", "1a", 0.7634, 0.4649, 0.9413], ["N", "1a", 0.7921, 0.7531, 0.7483], ["N", "1a", 0.9758, 0.2032, 0.9232], ["N", "1a", 0.9959, 0.4529, 0.2464]], "relaxed_in": "r²SCAN", "starting_structure": "a calculated one from the Materials Project"}, "ground_state": {"method": "r²SCAN", "program": "our DFT code", "energy_above_hull_meV_per_atom": 0, "magnetic_order": "none"}, "notes_on_the_results": {"notes": ["VASP then ran HSE06 on ten of the defect's structures and on the perfect cell, with the atoms held. Those are the states that were stable in r²SCAN or might become so, and the hybrid hasn't tested any other charge. The valence-band top is the perfect cell's highest level, moved by r²SCAN's step from its k-point to the true top, and the gap of 3.2 eV is HSE06's by our DFT code. These values leave out spin–orbit coupling, which hardly changes the ground state's gap.", "As the Fermi level rises through the gap, the defect's charge seems to go from +4 to +2, then −4. (+4/+2) isn't settled, and came out 0.87 eV above the valence-band top and 2.30 eV below the conduction-band bottom. It takes more than one electron at once, but there the charge +3 lies 0.07 eV higher, so near that a negative U isn't shown. (+2/−4) isn't settled: at a charge of −2, a further hole may well be held like the one before it, but this method can't show by how much. The charge of +2 may not be stable at all, since the state at a charge of −2 may lie lower.", "Counting from the valence-band top, the study from r²SCAN's energies, in the same gap, has (+4/+2) at 0.77 eV; (+2/−4) unsettled at 1.35 eV. Not all of that study's levels are settled.", "At a charge of −4, its 3 nearest N (at first 2.09 to 2.18 Å away) move about 0.2 Å outwards, and its 3 nearest O (at first 2.13 to 2.21 Å away) move about 0.25 Å outwards. At a charge of +2, one N atom nearby moves 1.7 Å, and then has 1 N at 1.13 Å. At a charge of +4, one N atom nearby moves 3.1 Å, into the empty site, and then has 2 N at 1.18 Å.", "At a charge of +2, HSE06 leaves a force of 2.0 eV/Å, net of any in the perfect cell, on an atom, so that state might gain up to some tenths of an eV by relaxing.", "These further numbers aren't settled. By HSE06's own states, at +4, +3, +2, +1, 0, −1, −2, −3 and −4, (−2/−3) lies 0.02 eV inside the valence band, and (+2/−4) lies 1.45 eV above the valence-band top.", "HSE06 often makes so wide a gap too narrow, by a few tenths of an eV or, in the widest, by over 2 eV, so levels may lie further from one edge or both than is given, and one just inside the true gap may be missed.", "Another form of this crystal is 2 meV per atom lower, so this one may be unstable to a distortion that this supercell can't hold."], "on_the_method": {"known_error": "This sort of defect wasn't checked systematically, but donors' levels deeper than 0.1 eV were 0.3 eV from measured ones on average, and anion vacancies' 0.5 eV."}}, "run_times": {"this_property": ["Our DFT code, r²SCAN single point (40 atoms, 3×3×3 k-mesh): 23 s on 16 vCPUs (AMD EPYC).", "Our DFT code, HSE06 single point with band energies (40 atoms, 3×3×3 k-mesh, bands at 1 k-point): 13 min on 32 vCPUs (Intel Xeon).", "Our DFT code, r²SCAN single point with band energies (40 atoms, 48 k-points, bands at 4 k-points): 51 s on 16 vCPUs (AMD EPYC).", "Our DFT code, r²SCAN DFPT Γ-point phonons, permittivity and Born charges with their ground state (40 atoms, 3×3×3 k-mesh, further k-points of its own for the field's response): 11 min on 16 vCPUs (AMD EPYC).", "pydefect, finite-size charge corrections, 83 runs: 2 to 5 s each on 4 vCPUs (AMD EPYC), summing to 3.3 min.", "Its runs, timed or not, include those on the perfect crystal, and the semilocal search for the defect's structures."]}}